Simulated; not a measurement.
{"formula": "KBr", "space_group": "Fm-3m", "property": "relaxed structure and ground state", "method": {"name": "PBE+D3", "program": "dft", "in_general": "The crystal is relaxed with density functional theory in a plane-wave PAW code, using PBE+D3, with spin. That is PBE, a GGA functional, with the D3(BJ) correction for dispersion forces. DFT starts from a learned potential's guess (PET-MAD or PET-OMat) where that lies near the starting structure, and from the starting structure too where the guess goes far. A few collinear magnetic orders are tried wherever a moment survives, and the relaxation keeps the starting symmetry unless such an order lowers it. All this is at 0 K, for perfectly ordered crystals, without zero-point energy, spin–orbit coupling or a Hubbard U."}, "values": {"volume_Å3_per_atom": 35.37, "density_g_per_cm3": 2.79, "formation_energy_eV_per_atom": -1.812, "band_gap_eV": 4.48, "least_direct_gap_eV": 4.48, "magnetic_order": "none"}, "structure": {"cell": {"a": 6.565}, "sites": [["K", "4a", 0, 0, 0], ["Br", "4b", 0.5, 0.5, 0.5]], "relaxed_in": "PBE+D3", "starting_structure": "a measured one from the Crystallography Open Database", "before_relaxation": {"space_group": "Fm-3m", "cell": {"a": 6.585}, "sites": [["K", "4a", 0, 0, 0], ["Br", "4b", 0.5, 0.5, 0.5]]}}, "measured": ["Measured at an unlisted temperature: a = 6.600 Å (Wyckoff, Crystal Structures, volume 1, 1963; COD 9008650). The relaxed volume is 1.6% smaller.", "The calculation began from the structure of COD 9009734 (the Crystallography Open Database).", "That cell is probably in kX units, and so 0.2% too short, which makes its volume 0.6% too small."], "notes_on_the_results": {"notes": ["Relaxed KBr: space group Fm-3m, 2 atoms in the primitive cell, 35.37 Å³ per atom, 2.79 g/cm³", "Neighbours: K has 6 Br at 3.28 Å [KBr₆ octahedron]. Br has 6 K at 3.28 Å.", "Formation energy: −1.812 eV per atom, from bcc K (space group Im-3m) and solid Br₂ (space group Cmce).", "Magnetism: no moments survive from a start with parallel spins.", "Band gap (PBE+D3): 4.48 eV, direct, at Γ."]}, "run_times": {"this_calculation": ["PBE+D3 single point (2 atoms, 5×5×5 k-mesh, spin-polarised): 1 s on 4 vCPUs (AMD EPYC).", "PBE+D3 relaxation, 2 runs (2 atoms): 2 s (5×5×5 k-mesh, 5 steps) and 2 s (8×8×8 k-mesh, 2 steps) on 4 vCPUs (Intel Xeon).", "PBE+D3 single point with band energies, 2 runs (2 atoms, 5×5×5 k-mesh): 1 s (bands at 47 k-points) and 1 s (bands at 2 k-points) on 4 vCPUs.", "s-dftd3, D3 dispersion energies at several volumes (2 atoms): 1 s on 4 vCPUs (AMD EPYC).", "Together these used 32 vCPU-seconds."]}}